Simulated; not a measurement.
{"series": "O on Se in 2H-MoSe₂", "what_changes": "the dopant's concentration, and with it the shape of its ordered array", "about": "These values are gathered from the members' own records, and the series may have further members that aren't given here. A pair of members is compared in the methods that have both. The methods disagree on it if two put it in opposite orders, each by more than any stated margin, and it's otherwise too close to tell if one is within that margin. Signs are counted likewise. A percentage is null where the mean size is within the margin. Agreement between methods doesn't show that they're right.", "quantities": [{"quantity": "free electrons for each dopant, with holes negative", "methods_and_checks": ["Plane-wave PAW calculations in VASP 6.6.1 (our patched build) of ordered supercells with the undoped lattice, on r²SCAN's structures (with rVV10 in a layered host), with no spin–orbit coupling. Our own script unfolds their bands onto the host's."], "members": [{"member": "1% of the Se sites (3.2×10²⁰ cm⁻³)", "r²SCAN": 0.0, "TASK": 0.0, "LAK": 0.0}, {"member": "2.08% of the Se sites (6.7×10²⁰ cm⁻³)", "note": "In TASK other states lie between the host's edges, so the cell's own gap is narrower.", "HSE06": 0.0, "r²SCAN": 0.0, "TASK": 0.0, "LAK": 0.0}, {"member": "6.25% of the Se sites (2.0×10²¹ cm⁻³)", "note": "In HSE06, r²SCAN, TASK and LAK other states lie between the host's edges, so the cell's own gap is narrower.", "HSE06": 0.0, "r²SCAN": 0.0, "TASK": 0.0, "LAK": 0.0}], "agreement": {"margin": 0.15, "all methods": {"on_each_member's_sign": {"agree": 0, "disagree": 0, "too_close_to_tell": 3}, "on_each_pair's_order": {"agree": 0, "disagree": 0, "too_close_to_tell": 3}}, "TASK against r²SCAN": {"on_each_member's_sign": {"agree": 0, "disagree": 0, "too_close_to_tell": 3}, "on_each_pair's_order": {"agree": 0, "disagree": 0, "too_close_to_tell": 3}, "mean_difference": 0.0, "mean_absolute_difference_as_percent_of_the_mean_size": null, "mean_absolute_difference_in_changes_between_members_as_percent_of_their_mean_size": null}, "LAK against r²SCAN": {"on_each_member's_sign": {"agree": 0, "disagree": 0, "too_close_to_tell": 3}, "on_each_pair's_order": {"agree": 0, "disagree": 0, "too_close_to_tell": 3}, "mean_difference": 0.0, "mean_absolute_difference_as_percent_of_the_mean_size": null, "mean_absolute_difference_in_changes_between_members_as_percent_of_their_mean_size": null}, "HSE06 against r²SCAN": {"on_each_member's_sign": {"agree": 0, "disagree": 0, "too_close_to_tell": 2}, "on_each_pair's_order": {"agree": 0, "disagree": 0, "too_close_to_tell": 1}, "mean_difference": 0.0, "mean_absolute_difference_as_percent_of_the_mean_size": null, "mean_absolute_difference_in_changes_between_members_as_percent_of_their_mean_size": null}}}, {"quantity": "the gap between the cell's own filled and empty bands, at the undoped lattice, in eV", "methods_and_checks": ["Plane-wave PAW calculations in VASP 6.6.1 (our patched build) of ordered supercells with the undoped lattice, on r²SCAN's structures (with rVV10 in a layered host), with no spin–orbit coupling. Our own script unfolds their bands onto the host's. It's over the k-points that were run, and counts the dopant's own bands. It's negative where they overlap, and isn't given where the carriers are clearly free or a band is partly filled."], "members": [{"member": "1% of the Se sites (3.2×10²⁰ cm⁻³)", "r²SCAN": 0.993, "TASK": 1.179, "LAK": 1.057}, {"member": "2.08% of the Se sites (6.7×10²⁰ cm⁻³)", "note": "In TASK other states lie between the host's edges, so the cell's own gap is narrower.", "HSE06": 1.365, "r²SCAN": 0.975, "TASK": 1.098, "LAK": 1.04}, {"member": "6.25% of the Se sites (2.0×10²¹ cm⁻³)", "note": "In HSE06, r²SCAN, TASK and LAK other states lie between the host's edges, so the cell's own gap is narrower.", "HSE06": 1.002, "r²SCAN": 0.645, "TASK": 0.719, "LAK": 0.701}], "agreement": {"margin": 0.01, "all methods": {"on_each_member's_sign": {"agree": 3, "disagree": 0}, "on_each_pair's_order": {"agree": 3, "disagree": 0}}, "TASK against r²SCAN": {"on_each_member's_sign": {"agree": 3, "disagree": 0}, "on_each_pair's_order": {"agree": 3, "disagree": 0}, "mean_difference": 0.128, "mean_absolute_difference_as_percent_of_the_mean_size": 14.7, "mean_absolute_difference_in_changes_between_members_as_percent_of_their_mean_size": 32.2}, "LAK against r²SCAN": {"on_each_member's_sign": {"agree": 3, "disagree": 0}, "on_each_pair's_order": {"agree": 3, "disagree": 0}, "mean_difference": 0.0617, "mean_absolute_difference_as_percent_of_the_mean_size": 7.1, "mean_absolute_difference_in_changes_between_members_as_percent_of_their_mean_size": 2.6}, "HSE06 against r²SCAN": {"on_each_member's_sign": {"agree": 2, "disagree": 0}, "on_each_pair's_order": {"agree": 1, "disagree": 0}, "mean_difference": 0.373, "mean_absolute_difference_as_percent_of_the_mean_size": 46.1, "mean_absolute_difference_in_changes_between_members_as_percent_of_their_mean_size": 10.0}}}, {"quantity": "the change in the gap between the host's band edges, at the undoped lattice, in eV", "methods_and_checks": ["Plane-wave PAW calculations in VASP 6.6.1 (our patched build) of ordered supercells with the undoped lattice, on r²SCAN's structures (with rVV10 in a layered host), with no spin–orbit coupling. Our own script unfolds their bands onto the host's. None of these functionals has the carriers' dynamical screening, which narrows a real doped crystal's gap, and only the hybrid has part of their exchange. The gap's narrowing by carriers missed our check: for Si in β-Ga₂O₃ and Zn in GaAs, HSE06 gave only about 12% of that inferred from measurements, and the meta-GGAs about 5%. For 11 isovalent dopants in tetrahedral hosts and In₂O₃, HSE06's change of gap, with the lattice free, always had the measured sign, and a median error of 0.02 eV, or 18% (15 to 34% in the meta-GGAs). It missed our check on the differences between one host's dopants. The array's shape matters. For 147 dopants in two shapes of cell, scaled to one concentration, r²SCAN's change of gap differed by a median of 0.012 eV (28% of it), and for one in ten by over 0.04 eV, or more than its own size. The edges are the host's own, at Γ and at 0.54 of the way from Γ to K, and each is the mean of any states that the dopant splits, at one k-point of the cell. Its own states, a split-off one or another valley may lie further into the gap."], "members": [{"member": "1% of the Se sites (3.2×10²⁰ cm⁻³)", "r²SCAN": -0.004, "TASK": -0.007, "LAK": -0.005}, {"member": "2.08% of the Se sites (6.7×10²⁰ cm⁻³)", "note": "In TASK other states lie between the host's edges, so the cell's own gap is narrower.", "HSE06": -0.001, "r²SCAN": -0.011, "TASK": -0.003, "LAK": -0.009}, {"member": "6.25% of the Se sites (2.0×10²¹ cm⁻³)", "note": "In HSE06, r²SCAN, TASK and LAK other states lie between the host's edges, so the cell's own gap is narrower.", "HSE06": -0.029, "r²SCAN": -0.054, "TASK": -0.072, "LAK": -0.062}], "agreement": {"margin": 0.01, "all methods": {"on_each_member's_sign": {"agree": 1, "disagree": 0, "too_close_to_tell": 2}, "on_each_pair's_order": {"agree": 2, "disagree": 0, "too_close_to_tell": 1}}, "TASK against r²SCAN": {"on_each_member's_sign": {"agree": 1, "disagree": 0, "too_close_to_tell": 2}, "on_each_pair's_order": {"agree": 2, "disagree": 0, "too_close_to_tell": 1}, "mean_difference": -0.00433, "mean_absolute_difference_as_percent_of_the_mean_size": 42.0, "mean_absolute_difference_in_changes_between_members_as_percent_of_their_mean_size": 52.0}, "LAK against r²SCAN": {"on_each_member's_sign": {"agree": 1, "disagree": 0, "too_close_to_tell": 2}, "on_each_pair's_order": {"agree": 2, "disagree": 0, "too_close_to_tell": 1}, "mean_difference": -0.00233, "mean_absolute_difference_as_percent_of_the_mean_size": 15.9, "mean_absolute_difference_in_changes_between_members_as_percent_of_their_mean_size": 20.0}, "HSE06 against r²SCAN": {"on_each_member's_sign": {"agree": 1, "disagree": 0, "too_close_to_tell": 1}, "on_each_pair's_order": {"agree": 1, "disagree": 0}, "mean_difference": 0.0175, "mean_absolute_difference_as_percent_of_the_mean_size": 53.8, "mean_absolute_difference_in_changes_between_members_as_percent_of_their_mean_size": 34.9}}}, {"quantity": "the change in the gap once the lattice is free, in eV", "methods_and_checks": ["Plane-wave PAW calculations in VASP 6.6.1 (our patched build) of ordered supercells with the undoped lattice, on r²SCAN's structures (with rVV10 in a layered host), with no spin–orbit coupling. Our own script unfolds their bands onto the host's. None of these functionals has the carriers' dynamical screening, which narrows a real doped crystal's gap, and only the hybrid has part of their exchange. The gap's narrowing by carriers missed our check: for Si in β-Ga₂O₃ and Zn in GaAs, HSE06 gave only about 12% of that inferred from measurements, and the meta-GGAs about 5%. For 11 isovalent dopants in tetrahedral hosts and In₂O₃, HSE06's change of gap, with the lattice free, always had the measured sign, and a median error of 0.02 eV, or 18% (15 to 34% in the meta-GGAs). It missed our check on the differences between one host's dopants. The array's shape matters. For 147 dopants in two shapes of cell, scaled to one concentration, r²SCAN's change of gap differed by a median of 0.012 eV (28% of it), and for one in ten by over 0.04 eV, or more than its own size. The edges are the host's own, at Γ and at 0.54 of the way from Γ to K, and each is the mean of any states that the dopant splits, at one k-point of the cell. Its own states, a split-off one or another valley may lie further into the gap. To that is added the undoped host's change of gap, in r²SCAN+rVV10, under the strain that would free the doped cell."], "members": [{"member": "1% of the Se sites (3.2×10²⁰ cm⁻³)", "r²SCAN": 0.004, "TASK": 0.001, "LAK": 0.003}, {"member": "2.08% of the Se sites (6.7×10²⁰ cm⁻³)", "note": "In TASK other states lie between the host's edges, so the cell's own gap is narrower.", "HSE06": 0.015, "r²SCAN": 0.005, "TASK": 0.013, "LAK": 0.007}, {"member": "6.25% of the Se sites (2.0×10²¹ cm⁻³)", "note": "In HSE06, r²SCAN, TASK and LAK other states lie between the host's edges, so the cell's own gap is narrower.", "HSE06": 0.004, "r²SCAN": -0.021, "TASK": -0.04, "LAK": -0.029}], "agreement": {"margin": 0.01, "all methods": {"on_each_member's_sign": {"agree": 0, "disagree": 0, "too_close_to_tell": 3}, "on_each_pair's_order": {"agree": 2, "disagree": 0, "too_close_to_tell": 1}}, "TASK against r²SCAN": {"on_each_member's_sign": {"agree": 1, "disagree": 0, "too_close_to_tell": 2}, "on_each_pair's_order": {"agree": 2, "disagree": 0, "too_close_to_tell": 1}, "mean_difference": -0.00467, "mean_absolute_difference_as_percent_of_the_mean_size": null, "mean_absolute_difference_in_changes_between_members_as_percent_of_their_mean_size": 103.8}, "LAK against r²SCAN": {"on_each_member's_sign": {"agree": 1, "disagree": 0, "too_close_to_tell": 2}, "on_each_pair's_order": {"agree": 2, "disagree": 0, "too_close_to_tell": 1}, "mean_difference": -0.00233, "mean_absolute_difference_as_percent_of_the_mean_size": null, "mean_absolute_difference_in_changes_between_members_as_percent_of_their_mean_size": 38.5}, "HSE06 against r²SCAN": {"on_each_member's_sign": {"agree": 0, "disagree": 0, "too_close_to_tell": 2}, "on_each_pair's_order": {"agree": 1, "disagree": 0}, "mean_difference": 0.0175, "mean_absolute_difference_as_percent_of_the_mean_size": 134.6, "mean_absolute_difference_in_changes_between_members_as_percent_of_their_mean_size": 57.7}}}, {"quantity": "the lattice's mean linear strain over the dopants' density, in Å³", "methods_and_checks": ["r²SCAN+rVV10 in VASP 6.6.1 (our patched build): the stress of an ordered supercell, relaxed at the undoped lattice, over the host's stiffness. Against measured lattices, for 17 dopants in Si, Ge, diamond, GaAs, GaSb and two oxides, the median error in the strain over the dopants' density was 0.25 Å³, or 9%, with every sign right, which passed our check. In those oxides, Nb's in SrTiO₃ was 1% too large, and Sn's in In₂O₃ 37% too small. It has no layered host."], "members": [{"member": "1% of the Se sites (3.2×10²⁰ cm⁻³)", "r²SCAN+rVV10": -2.81}, {"member": "2.08% of the Se sites (6.7×10²⁰ cm⁻³)", "note": "In TASK other states lie between the host's edges, so the cell's own gap is narrower.", "r²SCAN+rVV10": -2.92}, {"member": "6.25% of the Se sites (2.0×10²¹ cm⁻³)", "note": "In HSE06, r²SCAN, TASK and LAK other states lie between the host's edges, so the cell's own gap is narrower.", "r²SCAN+rVV10": -3.3}]}, {"quantity": "the strain across c over the dopants' density, in Å³", "methods_and_checks": ["r²SCAN+rVV10 in VASP 6.6.1 (our patched build): the stress of an ordered supercell, relaxed at the undoped lattice, over the host's stiffness. Against measured lattices, for 17 dopants in Si, Ge, diamond, GaAs, GaSb and two oxides, the median error in the strain over the dopants' density was 0.25 Å³, or 9%, with every sign right, which passed our check. In those oxides, Nb's in SrTiO₃ was 1% too large, and Sn's in In₂O₃ 37% too small. It has no layered host."], "members": [{"member": "1% of the Se sites (3.2×10²⁰ cm⁻³)", "r²SCAN+rVV10": -5.74}, {"member": "2.08% of the Se sites (6.7×10²⁰ cm⁻³)", "note": "In TASK other states lie between the host's edges, so the cell's own gap is narrower.", "r²SCAN+rVV10": -5.72}, {"member": "6.25% of the Se sites (2.0×10²¹ cm⁻³)", "note": "In HSE06, r²SCAN, TASK and LAK other states lie between the host's edges, so the cell's own gap is narrower.", "r²SCAN+rVV10": -5.63}]}, {"quantity": "the strain along c over the dopants' density, in Å³", "methods_and_checks": ["r²SCAN+rVV10 in VASP 6.6.1 (our patched build): the stress of an ordered supercell, relaxed at the undoped lattice, over the host's stiffness. Against measured lattices, for 17 dopants in Si, Ge, diamond, GaAs, GaSb and two oxides, the median error in the strain over the dopants' density was 0.25 Å³, or 9%, with every sign right, which passed our check. In those oxides, Nb's in SrTiO₃ was 1% too large, and Sn's in In₂O₃ 37% too small. It has no layered host."], "members": [{"member": "1% of the Se sites (3.2×10²⁰ cm⁻³)", "r²SCAN+rVV10": 3.04}, {"member": "2.08% of the Se sites (6.7×10²⁰ cm⁻³)", "note": "In TASK other states lie between the host's edges, so the cell's own gap is narrower.", "r²SCAN+rVV10": 2.68}, {"member": "6.25% of the Se sites (2.0×10²¹ cm⁻³)", "note": "In HSE06, r²SCAN, TASK and LAK other states lie between the host's edges, so the cell's own gap is narrower.", "r²SCAN+rVV10": 1.36}]}]}